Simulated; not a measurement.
{"formula": "MoS2", "space_group": "P-6m2", "property": "electric field gradients and quadrupole couplings", "method": {"name": "r²SCAN+rVV10", "program": "dft", "known_error": "In our tests on 74 crystals, 83 quadrupole couplings of various elements lay typically 10% from the measured ones, and within 25% four times in five, though small ones can be far off."}, "notes": ["The gradients are for atoms at rest. Vzz is the tensor's principal value of largest size. A coupling is the size of eQVzz/h, for the isotope's tabulated quadrupole moment Q (Stone, IAEA, INDC(NDS)-0833, 2021).", "The remaining notes are on the crystal's structure and ground state.", "The gap in r²SCAN+rVV10 is typically 20 to 30% too narrow, by our tests."], "structure": {"cell": {"a": 3.171, "c": 6.81}, "sites": [["Mo", "1a", 0, 0, 0], ["S", "2h", "1/3", "2/3", 0.2285]], "relaxed_in": "r²SCAN+rVV10", "starting_structure": "a calculated one from the Alexandria database"}, "values": {"sites": {"Mo": {"Vzz_1e21_V_per_m2": -7.66, "asymmetry": 0.0, "isotope": "95Mo", "quadrupole_coupling_size_MHz": 4.08, "highest_NQR_line_MHz": 1.22}, "S": {"Vzz_1e21_V_per_m2": -5.67, "asymmetry": 0.0, "Vzz_axis": "along c", "isotope": "33S", "quadrupole_coupling_size_MHz": 9.52, "highest_NQR_line_MHz": 4.76}}}, "measured": ["Measured on MoS2 (P63/mmc): field gradient asymmetry 0.01 (for Mo, by magic-angle-spinning NMR, on a powder).", "Measured on MoS2 (P63/mmc): quadrupole coupling 3.61 MHz (for Mo, for ⁹⁵Mo, by magic-angle-spinning NMR, on a powder)."], "ground_state": {"method": "r²SCAN+rVV10", "program": "dft", "energy_above_hull_meV_per_atom": 25, "magnetic_order": "none"}, "notes_on_the_results": {"notes": ["By Löwdin's projections, S's p orbital along the axis of Vzz holds 1.56 electrons, and the two across it 1.38 each on average. These counts move charge from anions to cations, so they compare only between sites with like neighbours, and to about 0.03 electron. In our tests an imbalance of under 0.2 electron followed the gradient poorly.", "The remaining notes are on the crystal's structure and ground state.", "The crystal lies 25 meV per atom above another structure of this formula, a measured one (COD 1531960) in space group P6_3/mmc."]}, "run_times": {"this_property": ["r²SCAN+rVV10 single point with electric field gradients (3 atoms, 864 k-points): 5 s on 4 vCPUs (AMD EPYC).", "r²SCAN+rVV10 single point (3 atoms, 864 k-points): 8 s on 4 vCPUs (AMD EPYC).", "Together these used 52 vCPU-seconds."]}}